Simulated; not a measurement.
{"subject": "Diffusion of one Zn adatom at a B step (with a triangular microfacet) of Mg(0001)", "series": ["Adatoms at a B step (with a triangular microfacet) of Mg(0001), in which the adatom changes", "Zn adatoms at a B step (with a triangular microfacet) of metals' close-packed faces, in which the substrate's metal changes"], "substrate": "The cell has Mg₁₀₈ and one adatom, in 9.53 × 22.60 Å at 90°, and is 26.6 Å high. It was cut from the hcp crystal (a = 3.177 Å in r²SCAN+rVV10, and r²SCAN+rVV10's c/a of 1.618), with close-packed rows along x, and its lowest 54 atoms are held. The slab is the vicinal (1 0 -1 8) face, whose straight steps have no kinks and lie only four or five rows apart. The clean slab was relaxed in each semilocal method, also from one random shake, which found nothing lower by over 0.02 eV. No other reconstruction was tried, whatever the real face does.", "method": {"r²SCAN+rVV10": "Plane-wave PAW in the DFT code, with a cutoff of 450 eV (the middle of a smooth one), 4 × 2 k-points shifted off Γ, Gaussian smearing of 0.15 eV extrapolated to zero, and a dipole correction. Sites and saddles were run without spin, unless a test of each found a lower magnetic state. Each site and saddle is converged to 0.03 eV/Å on DFT's own forces, and each saddle's DFT curvature along its path is negative or nearly zero, unless a doubt says otherwise. Forces had an SCF tolerance of 1e-6 eV an atom, which is looser than the default. Each energy had the default, and the program's search for lower electronic states.", "PBEsol": "Converged in the same way at its own lattice constant (-0.0%), with a cutoff of 420 eV. Its points began at r²SCAN+rVV10's, and it had no search of its own for other sites or paths.", "RPBE": "Converged in the same way at its own lattice constant (+1.7%), with a cutoff of 420 eV. r²SCAN+rVV10's points didn't give its barriers, so it had a search of its own, from those paths.", "search": "The learned potential PET-MAD-S v1.6.0, corrected to this case's 35 r²SCAN+rVV10 points, proposed the structures. From 23 unlike places it found 5 sites and traced 4 paths between sites, and 1 exchange with one surface atom, of which DFT followed the lowest if it came within about 0.6 eV of the hops. Every energy here is DFT's, but which sites a saddle joins, and the stability of each point in other directions, rest on that corrected potential.", "left_out": "The energies have no zero-point or thermal part, and no spin–orbit coupling. The cell is neutral, and the surface has no defects but those named."}, "known_errors": ["Against 5 measured barriers along steps, r²SCAN+rVV10's median error is 35% (0.27 eV), and against 10 measured Ehrlich–Schwoebel barriers it is 0.15 eV (120% of their mean size), with 0.68 eV the worst. PBEsol's are 39% and 136%, and RPBE's 30% and 98%. Always guessing the median measured value would err by 18% and 0.05 eV (44%), so both miss our marks. It was noticed afterwards that one measured descent probably counts from a trap at the step's brink. Counted so, r²SCAN+rVV10's median error falls to 0.10 eV (85%), which still misses. Real steps have kinks, at which descent can be easier. On flat faces, mostly of metals, r²SCAN+rVV10's barriers have a median error of 26% against 87 measurements, which misses our mark of 20%.", "Against 26 measured adsorption energies of metal atoms, nearly all on metals, r²SCAN+rVV10's median error is 26% (0.53 eV; always guessing the measured median gives 15%), and it binds too strongly in 21. That misses our mark of 10%.", "A harder search from other starts, begun on another potential, was made for 7 random cases of this sort (1 slower one had not ended, and may do worse). It changed none of 27 barriers by over 0.03 eV, and 1 more had a value in only one of the searches. Rearranged structures are only met by chance, and it met one over 0.1 eV below the usual search's lowest in none of those cases.", "In 4 random cases at steps, one more layer with a finer k-mesh and more vacuum changed barriers by a mean of 0.02 eV (4% of their mean size) and at most 0.05 eV, and adsorption energies by a mean of 0.01 eV (1% or less of their mean size) and at most 0.01 eV. It changed one case's Ehrlich–Schwoebel barriers by more, from +0.09 to -0.06 eV by a hop, and from -0.07 to -0.16 by exchange. Wider terraces weren't tried. "], "meanings": "An adsorption energy is from the clean slab and the free atom, and is negative where the atom binds. The terrace's hop runs along the step, between the first and second rows behind the edge's own. A barrier for descending counts from the lowest site at the brink, or from the terrace's if the brink has none. An Ehrlich–Schwoebel barrier is the descent's saddle less that of the terrace's hop. In an exchange the adatom takes the place of an atom of the edge, and pushes it out to the step's foot. Exchange on the terrace and along the foot isn't covered, though on some (100) faces it is the terrace's easier move. Here the descents count from the brink in RPBE, but from the terrace in r²SCAN+rVV10 and PBEsol, so those barriers aren't like for like.", "doubts": ["Some of these results are doubtful; see the notes after them."], "energies_eV": {"barrier for hopping on the terrace": {"r²SCAN+rVV10": 0.035, "PBEsol": 0.031, "RPBE": 0.022}, "barrier for hopping along the step's foot": {"r²SCAN+rVV10": 0.216, "PBEsol": 0.206, "RPBE": 0.166}, "barrier for descending by a hop": {"r²SCAN+rVV10": 0.093, "PBEsol": 0.109, "RPBE": 0.033}, "Ehrlich–Schwoebel barrier, by a hop": {"r²SCAN+rVV10": 0.059, "PBEsol": 0.077, "RPBE": -0.019}, "barrier for descending by exchange": {"r²SCAN+rVV10": 0.038, "PBEsol": 0.034, "RPBE": 0.014}, "Ehrlich–Schwoebel barrier, by exchange": {"r²SCAN+rVV10": 0.003, "PBEsol": 0.003, "RPBE": -0.038}, "energy at the step's foot, from the terrace": {"r²SCAN+rVV10": -0.783, "PBEsol": -0.729, "RPBE": -0.533}, "adsorption energy at the step's foot": {"r²SCAN+rVV10": -1.374, "PBEsol": -1.336, "RPBE": -0.727}, "adsorption energy in the rearranged structure": {"r²SCAN+rVV10": -1.488}}, "agreement_between_methods": ["The barrier for hopping along the step's foot spans 0.050 eV among these 3 methods, or 26% of their mean size.", "The adsorption energy at the step's foot spans 0.647 eV among these 3 methods, or 56% of their mean size.", "Of descent by a hop and descent by exchange, descent by exchange is lower in r²SCAN+rVV10 and PBEsol, while the two lie within 0.02 eV in RPBE."], "rates_per_second": {"about": "At 25, 100, 250 and 400 °C, for crossing one copy of that saddle from the site that its barrier counts from, by transition-state theory with no tunnelling or recrossing. Every method takes r²SCAN+rVV10's prefactors, which treat the adatom alone, on a held slab, as a quantum harmonic oscillator. The prefactors haven't been checked against measurements, and an error of 0.1 eV in a barrier changes a rate 49-fold at 25 °C and 5.6-fold at 400 °C.", "hopping on the terrace": {"prefactor": "1.2e12, 1.2e12, 1.2e12, 1.2e12 (from vibrations of 1.7, 1.8 and 2.5 THz at the site, and 2.4 and 2.6 THz across the saddle)", "note": "The barrier is under 3 kT from 25 °C in r²SCAN+rVV10, PBEsol and RPBE. The motion is then no longer by separate hops, and the rate is only a scale.", "r²SCAN+rVV10": "3.2e11, 4.1e11, 5.7e11, 6.7e11", "PBEsol": "3.7e11, 4.7e11, 6.2e11, 7.2e11", "RPBE": "5.2e11, 6.2e11, 7.6e11, 8.4e11", "fastest_over_slowest": "1.7, 1.5, 1.3, 1.3"}, "hopping along the step's foot": {"prefactor": "2.1e12, 2.1e12, 2.1e12, 2.1e12 (from vibrations of 2.1, 3.2 and 3.4 THz at the site, and 2.7 and 4.1 THz across the saddle)", "note": "The barrier is under 3 kT from 400 °C in RPBE. The motion is then no longer by separate hops, and the rate is only a scale.", "r²SCAN+rVV10": "4.7e8, 2.5e9, 1.7e10, 5.1e10", "PBEsol": "6.9e8, 3.5e9, 2.2e10, 6.0e10", "RPBE": "3.3e9, 1.2e10, 5.3e10, 1.2e11", "fastest_over_slowest": "7, 4.7, 3, 2.4"}, "descending by a hop": {"prefactor": "1.9e12, 1.9e12, 1.8e12, 1.8e12 (from vibrations of 1.7, 1.8 and 2.5 THz at the site, and 1.8 and 2.3 THz across the saddle)", "note": "The barrier is under 3 kT from 25 °C in RPBE, and from 100 °C in r²SCAN+rVV10, and from 250 °C in PBEsol. The motion is then no longer by separate hops, and the rate is only a scale.", "r²SCAN+rVV10": "5.0e10, 1.0e11, 2.4e11, 3.7e11", "PBEsol": "2.7e10, 6.2e10, 1.6e11, 2.8e11", "RPBE": "5.1e11, 6.6e11, 8.9e11, 1.0e12", "fastest_over_slowest": "19, 11, 5.4, 3.7"}, "descending by exchange": {"prefactor": "1.2e12, 1.2e12, 1.2e12, 1.2e12 (assumed to be that for hopping on the terrace, so these rates may be tenfold off or more)", "note": "The barrier is under 3 kT from 25 °C in r²SCAN+rVV10, PBEsol and RPBE. The motion is then no longer by separate hops, and the rate is only a scale.", "r²SCAN+rVV10": "2.8e11, 3.8e11, 5.3e11, 6.4e11", "PBEsol": "3.3e11, 4.3e11, 5.8e11, 6.9e11", "RPBE": "7.1e11, 8.0e11, 9.0e11, 9.7e11", "fastest_over_slowest": "2.5, 2.1, 1.7, 1.5"}}, "sites_and_saddles_in_r²SCAN+rVV10": {"terrace site": {"nearest_neighbours_A": "1 Mg at 2.75, 2 Mg at 2.78", "distance_beyond_the_edge's_row_A": -3.63, "height_over_the_edge's_row_A": 1.99, "most_displaced_atom_of_the_slab": "Mg, by 0.11 Å", "adatom's_Hirshfeld_moment_muB": 0.0, "change_in_the_work_function_eV": -0.01, "atoms_around_the_adatom_A": "Zn 0.00 0.00 0.00; Mg 0.00 -1.37 -2.39; Mg -1.65 1.42 -1.72; Mg 1.65 1.42 -1.72; Mg -3.17 -1.31 -2.25; Mg 3.17 -1.31 -2.25; Mg 0.00 3.98 -1.07"}, "saddle on the terrace": {"energy_over_the_terrace_site_eV": 0.035, "nearest_neighbours_A": "1 Mg at 2.68, 1 Mg at 2.69, 1 Mg at 3.07", "distance_beyond_the_edge's_row_A": -4.16, "height_over_the_edge's_row_A": 1.93, "most_displaced_atom_of_the_slab": "Mg, by 0.23 Å", "adatom's_Hirshfeld_moment_muB": 0.0, "change_in_the_work_function_eV": 0.0, "adatom's_rough_share_of_the_motion_along_the_path": 0.95, "atoms_around_the_adatom_A": "Zn 0.00 0.00 0.00; Mg -1.06 -0.89 -2.29; Mg 0.72 2.04 -1.59; Mg 2.16 -0.79 -2.03; Mg -2.46 1.82 -1.43; Mg 0.60 -3.48 -2.72"}, "saddle of the descent by a hop": {"energy_over_the_terrace_site_eV": 0.093, "nearest_neighbours_A": "2 Mg at 2.77", "distance_beyond_the_edge's_row_A": 0.73, "height_over_the_edge's_row_A": 2.02, "most_displaced_atom_of_the_slab": "Mg, by 0.11 Å", "adatom's_Hirshfeld_moment_muB": 0.0, "change_in_the_work_function_eV": -0.04, "adatom's_rough_share_of_the_motion_along_the_path": 0.98, "atoms_around_the_adatom_A": "Zn 0.00 0.00 0.00; Mg -1.68 -0.25 -2.19; Mg 1.68 -0.25 -2.19; Mg 0.00 -2.89 -2.70; Mg 0.00 1.29 -4.33; Mg 3.18 -2.91 -2.67; Mg -3.18 -2.91 -2.67"}, "saddle of the descent by exchange": {"energy_over_the_terrace_site_eV": 0.038, "nearest_neighbours_A": "2 Mg at 2.67, 1 Mg at 3.16", "distance_beyond_the_edge's_row_A": -2.69, "height_over_the_edge's_row_A": 1.93, "most_displaced_atom_of_the_slab": "Mg, by 0.22 Å", "adatom's_Hirshfeld_moment_muB": 0.0, "change_in_the_work_function_eV": 0.0, "adatom's_rough_share_of_the_motion_along_the_path": 0.96, "atoms_around_the_adatom_A": "Zn 0.00 0.00 0.00; Mg -1.73 0.43 -1.98; Mg 1.72 0.43 -1.99; Mg 0.00 2.93 -1.18; Mg 0.00 -2.20 -2.34; Mg 0.00 1.90 -4.16; Mg 3.19 3.06 -1.24; Mg -3.19 3.05 -1.23; Mg 3.18 -2.27 -2.44; Mg -3.19 -2.27 -2.44"}, "site at the step's foot": {"energy_over_the_terrace_site_eV": -0.783, "nearest_neighbours_A": "1 Mg at 2.66, 1 Mg at 2.79, 1 Mg at 2.80, 2 Mg at 2.83", "distance_beyond_the_edge's_row_A": 2.32, "height_over_the_edge's_row_A": -0.49, "most_displaced_atom_of_the_slab": "Mg, by 0.27 Å", "adatom's_Hirshfeld_moment_muB": 0.0, "change_in_the_work_function_eV": 0.04, "atoms_around_the_adatom_A": "Zn 0.00 0.00 0.00; Mg 0.00 -0.91 -2.50; Mg 1.56 -2.32 -0.02; Mg -1.57 -2.31 -0.02; Mg -1.57 1.78 -1.54; Mg 1.57 1.78 -1.55; Mg 3.16 -0.83 -2.25; Mg -3.16 -0.83 -2.25"}, "saddle along the step's foot": {"energy_over_the_terrace_site_eV": -0.567, "nearest_neighbours_A": "1 Mg at 2.61, 1 Mg at 2.65, 2 Mg at 2.84", "distance_beyond_the_edge's_row_A": 2.25, "height_over_the_edge's_row_A": -0.51, "most_displaced_atom_of_the_slab": "Mg, by 0.34 Å", "adatom's_Hirshfeld_moment_muB": 0.0, "change_in_the_work_function_eV": 0.02, "adatom's_rough_share_of_the_motion_along_the_path": 0.79, "atoms_around_the_adatom_A": "Zn 0.00 0.00 0.00; Mg 0.00 -2.60 0.16; Mg 0.00 2.03 -1.70; Mg 1.58 -0.78 -2.23; Mg -1.58 -0.78 -2.23; Mg 3.14 -2.30 0.00; Mg -3.15 -2.30 0.00; Mg -3.16 1.86 -1.52; Mg 3.16 1.86 -1.52"}, "rearranged structure": {"energy_over_the_terrace_site_eV": -0.897, "nearest_neighbours_A": "1 Mg at 2.61, 1 Mg at 2.74, 2 Mg at 2.80, 1 Mg at 2.94, 1 Mg at 2.95, 1 Mg at 3.11", "distance_beyond_the_edge's_row_A": -0.43, "height_over_the_edge's_row_A": -0.24, "most_displaced_atom_of_the_slab": "Mg, by 2.18 Å, with its neighbours 1 Zn at 2.61, 1 Mg at 2.96, 1 Mg at 3.10, 1 Mg at 3.13 Å", "adatom's_Hirshfeld_moment_muB": 0.0, "change_in_the_work_function_eV": -0.07, "atoms_around_the_adatom_A": "Zn 0.00 0.00 0.00; Mg 0.05 2.52 0.67; Mg 0.01 -0.82 -2.62; Mg -1.57 -2.31 -0.24; Mg 1.58 -2.30 -0.24; Mg -2.89 0.41 0.34; Mg 2.90 0.41 0.34; Mg -1.55 1.89 -1.94; Mg 1.57 1.88 -1.96; Mg -3.17 -0.80 -2.57; Mg 3.18 -0.80 -2.57"}}, "clean_surface": {"work_function_eV": {"r²SCAN+rVV10": 3.8, "PBEsol": 3.73, "RPBE": 3.61}}, "free_atom": {"moment_muB": {"r²SCAN+rVV10": 0.0, "PBEsol": 0.0, "RPBE": 0.0}}, "notes_on_the_results": {"doubts": ["The search met a structure in which the atom has gone beneath the surface, or displaced or reacted with its atoms, and which is 0.11 eV lower in r²SCAN+rVV10. So any barriers are those of a metastable adatom. In r²SCAN+rVV10 that structure is the exchange's end."]}, "run_times": ["r²SCAN+rVV10 relaxation of a bulk metal in the DFT code (2 atoms): 15 s on 8 vCPUs (AMD EPYC).", "r²SCAN+rVV10 relaxation of a clean slab (108 atoms): 522 s on 16 vCPUs (AMD EPYC).", "search for sites and paths on the learned potential PET-MAD-S v1.6.0 (109 atoms): 316 s on 8 vCPUs (AMD EPYC).", "r²SCAN+rVV10 single points that steer the search in the DFT code, 5 runs (109 atoms): 11 to 19 s each on one H100.", "search for sites and paths on the learned potential PET-MAD-S v1.6.0, corrected to the DFT points so far, 9 runs (109 atoms): 166 to 989 s each on 8 vCPUs (AMD EPYC, Intel Xeon).", "r²SCAN+rVV10 points that settle a minimum, and its search for lower states, in the DFT code, 4 runs (109 atoms): 34 to 41 s each on one H100.", "r²SCAN+rVV10 points that settle a saddle, and its search for lower states, in the DFT code, 6 runs (109 atoms): 38 to 53 s each on one H100.", "r²SCAN+rVV10 single point of a clean slab, with the search for lower states, in the DFT code (108 atoms): 567 s on 16 vCPUs (Intel Xeon).", "r²SCAN+rVV10 states of a free atom in the DFT code (1 atoms): 23 s on 8 vCPUs (AMD EPYC).", "r²SCAN+rVV10 single points for the adatom's vibrations in the DFT code, 5 runs (109 atoms): 20 to 34 s each on one H100.", "PBEsol relaxation of a bulk metal in the DFT code (2 atoms): 7 s on 8 vCPUs (AMD EPYC).", "PBEsol relaxation of a clean slab, 2 runs (108 atoms): 67 to 362 s each on 16 vCPUs (AMD EPYC 9755, Intel Xeon Platinum 8488C).", "PBEsol single point of a clean slab, with the search for lower states, in the DFT code (108 atoms): 469 s on 16 vCPUs (AMD EPYC 9755).", "PBEsol states of a free atom in the DFT code (1 atoms): 11 s on 8 vCPUs (AMD EPYC).", "PBEsol points that settle a minimum, and its search for lower states, in the DFT code, 2 runs (109 atoms): 25 to 32 s each on one H100.", "PBEsol points that settle a saddle, and its search for lower states, in the DFT code, 4 runs (109 atoms): 24 to 38 s each on one H100.", "RPBE relaxation of a bulk metal in the DFT code (2 atoms): 7 s on 8 vCPUs (AMD EPYC).", "RPBE relaxation of a clean slab, 2 runs (108 atoms): 47 to 486 s each on 16 vCPUs (AMD EPYC 9755, Intel Xeon Platinum 8488C).", "RPBE single point of a clean slab, with the search for lower states, in the DFT code (108 atoms): 495 s on 16 vCPUs (AMD EPYC 9755).", "RPBE states of a free atom in the DFT code (1 atoms): 7 s on 8 vCPUs (AMD EPYC).", "RPBE points that settle a minimum, and its search for lower states, in the DFT code, 3 runs (109 atoms): 26 to 41 s each on one H100.", "RPBE points that settle a saddle, and its search for lower states, in the DFT code, 5 runs (109 atoms): 31 to 38 s each on one H100.", "RPBE single points that steer the search in the DFT code, 4 runs (109 atoms): 9 to 16 s each on one H100."]}